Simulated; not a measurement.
{"formula": "Cs3CaNp2O9", "space_group": "P3m1", "property": "relaxed structure and formation energy", "method": {"name": "r²SCAN+U (U = 1 eV on Np)", "program": "dft", "known_error": "On 18 oxides and halides of Np and Pu in our tests, each left out of the fit of its elements' energies, it missed measured formation enthalpies by 0.04 eV per atom on average, but, partly against estimated enthalpies, it put some halides 0.05 to 0.27 too low."}, "notes": ["A learned potential took the relaxation's first steps, and DFT finished it. No distortion of lower symmetry was looked for, except any that an order of spins or orbitals brings, so the crystal may be unstable against one.", "The values with spin–orbit coupling rest on a further run, with no atom moved and the spins started along c. All the others leave it out.", "The hull is built from a list of measured and predicted phases of these elements, in the same method. Most of those were relaxed by a learned potential and then loosely by DFT, which in a few left the potential's cell as it was.", "The energies of the metals with a U, and of O₂, F₂ and Cl₂, each have a shift that is fitted to measured formation enthalpies.", "A label such as Cs1 counts that element's sites, in the structure's order.", "The formation energy is relative to bcc Cs, fcc Ca, Np's fitted energy and O₂'s fitted energy.", "Our list of phases has no other structure of this formula, so none was compared.", "The moments on neptunium are the spins alone, without the orbital moment, which opposes the spin and is usually as large or larger. The real moments on neptunium, and their order, may be quite different, or they may vanish.", "Neptunium has no stable isotope, so this crystal is radioactive.", "The formation energy isn't corrected for spin–orbit coupling.", "In our tests on NpO₂ and PuO₂, the gap in r²SCAN+U was 0.9 to 1.4 eV too narrow (against the measured gaps in McCleskey et al., J. Appl. Phys. 113, 013515, 2013).", "With spin–orbit coupling a gap in r²SCAN+U is usually too narrow, so it needn't be nearer the real one than the gap without.", "r²SCAN+U can choose the wrong magnetic order, or give one to a crystal that really has none.", "With a U, an order of the f orbitals can distort a crystal far more than it really does."], "caution": "Some of these results are doubtful; see the notes after them.", "values": {"formation_energy_eV_per_atom": -2.634, "energy_above_hull_meV_per_atom": 94, "band_gap_eV": 1.37, "gap_is_direct": false, "least_direct_gap_eV": 1.42, "density_g_per_cm3": 6.84, "volume_Å3_per_atom": 17.1, "magnetic_order": "ferromagnetic", "kind_of_order_is_decided_in_this_method": false, "net_moment_μB_per_formula_unit": 1.0, "band_gap_with_spin_orbit_eV": 0.93, "dimensions_of_bonding": 3, "is_polar": true, "nearest_neighbours_Å": {"Np–O": 1.97, "Ca–O": 2.41, "Cs–O": 3.08}, "neighbours": {"Cs1": "12 O (6 at 3.08 and 6 at 3.11 Å) [CsO₁₂ cuboctahedron]", "Cs2 and Cs3": "12 O at 3.11 to 3.18 Å [CsO₁₂ cuboctahedron]", "Ca": "6 O (3 at 2.41 and 3 at 2.50 Å) [CaO₆ octahedron]", "Np1": "6 O (3 at 1.98 and 3 at 2.25 Å) [NpO₆ octahedron, uneven bonds]", "Np2": "6 O (3 at 1.97 and 3 at 2.11 Å) [NpO₆ octahedron]", "O1 and O3": "1 Np at 1.97 to 1.98 Å, 1 Ca at 2.41 to 2.50 Å and 4 Cs at 3.08 to 3.13 Å", "O2": "2 Np at 2.11 and 2.25 Å (180° apart) and 4 Cs (2 at 3.11, 1 at 3.17 and 1 at 3.18 Å)"}, "shortest_distances_of_other_pairs_Å": {"Cs–Ca": 3.78, "Cs–Np": 3.78}, "lowest_mixture_of_other_formulas": [{"formula": "Cs2NpO4", "space_group": "I4/mmm", "share_of_atoms": 0.7, "formation_energy_eV_per_atom": -2.649, "structure_is_from": "the Materials Project"}, {"formula": "Ca3NpO6", "space_group": "R-3", "share_of_atoms": 0.167, "formation_energy_eV_per_atom": -3.321, "structure_is_by_analogy": true}, {"formula": "CaNpO4", "space_group": "P2_1/c", "share_of_atoms": 0.1, "formation_energy_eV_per_atom": -3.193, "structure_is_from": "Alexandria"}, {"formula": "O2", "share_of_atoms": 0.033}], "energy_above_that_mixture_meV_per_atom": 94}, "structure": {"cell": {"a": 6.226, "c": 7.64}, "sites": [["Cs", "1a", 0, 0, 0], ["Cs", "1b", "1/3", "2/3", 0.3416], ["Cs", "1c", "2/3", "1/3", 0.6569], ["Ca", "1a", 0, 0, 0.5058], ["Np", "1b", "1/3", "2/3", 0.8369], ["Np", "1c", "2/3", "1/3", 0.1588], ["O", "3d", 0.1824, 0.8176, 0.6891], ["O", "3d", 0.505, 0.495, 0.0032], ["O", "3d", 0.8157, 0.1843, 0.308]], "relaxed_in": "r²SCAN+U (U = 1 eV on Np)", "before_relaxation": {"source": "a calculated one from the Alexandria database", "space_group": "P-3m1", "cell": {"a": 6.279, "c": 7.701}, "sites": [["Cs", "1a", 0, 0, 0], ["Cs", "2d", "1/3", "2/3", 0.3423], ["Ca", "1b", 0, 0, 0.5], ["Np", "2d", "1/3", "2/3", 0.8404], ["O", "3e", 0.5, 0, 0], ["O", "6i", 0.1837, 0.8163, 0.6912]]}}, "notes_on_the_results": {"notes": ["The lowest orders that were compared lie within 1 meV per magnetic atom of each other, so in this method the crystal would order only below about 10 K, if at all, unless other pairs of spins couple more strongly.", "The crystal's relaxation began in space group P-3m1 with 15 atoms in the primitive cell, and didn't keep that symmetry.", "Through its 6 O, Ca shares corners with 6 Np. Through its 6 O, each Np shares corners with 3 Ca and 3 Np (Np–O–Np 180°). That count leaves out Cs.", "The magnetic order is undecided, since the lowest states are too close to rank with confidence.", "Occupations of the f shells' natural orbitals, out of 1 for each spin, with U = 1 eV on Np: Np1, majority 1.00, 0.36, 0.34 × 2, 0.17, 0.14 × 2 and minority 0.25, 0.24 × 2, 0.16, 0.13 × 2, 0.00; Np2, majority 0.39, 0.38 × 2, 0.23, 0.22 × 2, 0.00 and minority 0.37, 0.36 × 2, 0.23, 0.22 × 2, 0.00. These 5f orbitals are found without spin–orbit coupling, which would mix them, so the real states are combinations of them.", "The electrons with a U may settle in several states, and this is the lowest that a search found in this cell. The orbitals with a U have less symmetry than the starting structure, and the atoms were free to follow.", "The band gap runs from the top of the valence bands at K in the majority spin to the bottom of the conduction bands at A in the other. The least direct gap within one spin lies at K."]}, "run_times": {"relaxation_and_ground_state": ["The learned potential PET-OMat, first guess at the structure, which DFT may not use (15 atoms): 10 s on 4 vCPUs (AMD EPYC).", "r²SCAN+U single point, 13 runs: from 22 s (15 atoms, 18 k-points, spin-polarised, light settings) to 2.0 min (15 atoms, 144 k-points, spin-polarised) on 4 vCPUs (Intel Xeon), summing to 11 min.", "r²SCAN+U single point, 4 runs (spin-polarised): from 17 s (15 atoms, 36 k-points) to 1.7 min (30 atoms, 72 k-points) on 16 vCPUs (Intel Xeon), summing to 3.4 min.", "r²SCAN+U search for the lowest filling of the orbitals, 3 runs (15 atoms, 18 k-points, spin-polarised, light settings): 37 s to 6.5 min each on 4 vCPUs (Intel Xeon), summing to 11 min.", "r²SCAN+U relaxation, 2 runs (15 atoms, 36 k-points, spin-polarised): 10 s (2 steps) and 63 s (7 steps) on 16 vCPUs.", "r²SCAN+U single point with band energies, 2 runs (15 atoms, 144 k-points, spin-polarised): 31 s (bands at 8 k-points) and 64 s (bands at 39 k-points) on 16 vCPUs (Intel Xeon).", "r²SCAN+U single point with band energies (15 atoms, 36 k-points, bands at 9 k-points, spin-polarised): 53 s on 4 vCPUs (Intel Xeon).", "r²SCAN+U+SOC single point with band energies, 2 runs (15 atoms, 36 k-points): 39 s (bands at 9 k-points) and 3.2 min (with a search for the band edges over many further k-points) on 16 vCPUs.", "Together these used 4.2 vCPU-hours."]}}